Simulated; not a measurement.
{"formula": "CuGaTeSe", "space_group": "Cc", "property": "spontaneous polarisation and its reversal", "method": {"name": "r²SCAN+rVV10, with a search for a non-polar structure from which the Berry phase could be followed, at 0 K", "program": "The DFT code, with our own scripts for that search", "known_error": "The error of these figures isn't known, since our tests against measurement counted no such run."}, "notes": ["Of six far references that were found, DFT was given only the two that a learned potential, PET-OMat, chose after relaxing each itself. No value here is the potential's.", "References were sought only in the crystal's primitive cell. An antipolar order that needs a larger cell wasn't tried, and could lie far lower, even below the crystal.", "The search can miss a real ferroelectric, as in our tests it did NaNO₂, which reverses by turning its groups.", "The values leave out spin–orbit coupling.", "The remaining notes are on the crystal's structure and ground state.", "r²SCAN+rVV10 puts Cu's and Ag's filled d levels too high, so such a compound's gap is typically 0.6 to 1.1 eV too narrow, and can close."], "caution": "Some of these results are doubtful; see the notes after them.", "values": {"spontaneous_polarisation_μC_per_cm2": null, "switching_barrier_upper_bound_meV_per_atom": null, "polar_well_depth_upper_bound_meV_per_atom": null, "ideal_switching_field_upper_bound_MV_per_cm": null}, "structure": {"cell": {"a": 8.189, "b": 8.187, "c": 7.026, "beta": 125.01}, "sites": [["Cu", "4a", 0, 0.138, 0], ["Ga", "4a", 0.0242, 0.3854, 0.4995], ["Te", "4a", 0.1337, 0.1195, 0.7503], ["Se", "4a", 0.1417, 0.3725, 0.2492]], "relaxed_in": "r²SCAN+rVV10", "starting_structure": "a calculated one from the Open Quantum Materials Database"}, "ground_state": {"method": "r²SCAN+rVV10", "program": "dft", "energy_above_hull_meV_per_atom": 14, "magnetic_order": "none"}, "notes_on_the_results": {"notes": ["This run failed a check, so its figures are only in these notes, as calculated, and aren't given as values. The non-polar structure that was found is so distant that, without a firm path to it, it says little of the polar well.", "No polarisation or barrier is given. The reference is a non-polar structure halfway to the reversed crystal, but it has no gap, or one under 0.15 eV, in r²SCAN+rVV10 (whose gaps are usually too narrow). Each atom is taken straight to a nearby place of its kind in the reversed copy, so routes on which a group turns far, and most on which layers slide, aren't tried.", "Relaxed with its symmetry held, the reference has space group Imma, and came out 474 meV per atom above the crystal.", "With its own axes and origin, it has a = 5.671 Å, b = 7.674 Å and c = 7.667 Å, with Cu at 4e (0, 0.25, 0.2592), Ga at 4e (0, 0.25, 0.739), Te at 4a (0, 0, 0) and Se at 4b (0, 0, 0.5).", "The reference lies so high that it says little of how firmly the crystal is polar, and no depth is given for the polar well.", "The search found only far references, which take a large shear, or a shift of over 1.2 Å for some atom or 0.56 Å as a root mean square. A real crystal may well not switch by so long a route."]}, "run_times": {"this_property": ["The learned potential PET-OMat, screening of polarisation-switching paths (8 atoms, 6 paths): 19 s on 4 vCPUs (AMD EPYC).", "r²SCAN+rVV10 relaxation, 6 runs (8 atoms): from 15 s (252 k-points, 6 steps) to 48 s (504 k-points, 7 steps) on 16 vCPUs (AMD EPYC), summing to 3.0 min.", "Together these used 49 vCPU-minutes."]}}